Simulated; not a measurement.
{"formula": "NpBr4", "space_group": "C2/m", "property": "band gap", "method": {"name": "HSE06, without phonons or spin–orbit coupling", "program": "dft", "known_error": "We have no test on such magnets, and in our tests on four magnetic dioxides of actinides HSE06 missed the measured gap by 0.3 eV on average."}, "notes": ["The least direct gap is taken within one spin.", "HSE06's band edges were sought on its k-mesh, at points where the ground state's bands lie at or near their edges, and where its own levels pointed to a narrower gap. So a place that symmetry doesn't fix is usually taken from those bands, and is only rough.", "Spin–orbit coupling, which is left out, splits a partly filled f shell, and may change this gap markedly.", "Coordinates of k are in the reciprocal axes of the conventional cell.", "The remaining notes are on the crystal's structure and ground state.", "A partly filled 5f shell has several states in r²SCAN, and a calculation can end in one that is up to 0.1 eV per atom above the lowest, with another gap and another ranking of the magnetic orders.", "The ground state's moments on neptunium are the spins alone, without the orbital moments that spin–orbit coupling brings. The real moments on neptunium, and their order, may be quite different, or they may vanish.", "r²SCAN puts the filled 5f levels of neptunium too high and the empty ones too low, so the real gap may be much wider than r²SCAN's, as it was by 1.5 to 2 eV in our tests of three dioxides.", "r²SCAN+rVV10 can choose the wrong magnetic order, or give one to a crystal that really has none."], "caution": "The crystal's structure or ground state is in some doubt; see the notes after the results.", "structure": {"cell": {"a": 11.186, "b": 8.754, "c": 6.936, "beta": 98.47}, "sites": [["Np", "4i", 0.1955, 0, 0.4464], ["Br", "4i", 0.0603, 0, 0.7574], ["Br", "4i", 0.3346, 0, 0.1696], ["Br", "8j", 0.1389, 0.3063, 0.3108]], "relaxed_in": "r²SCAN+rVV10", "starting_structure": "a calculated one, made by putting other elements into a structure from the Materials Project or the Crystallography Open Database and relaxing it with the learned potential PET-OMat"}, "values": {"band_gap_eV": 2.08, "gap_type": "indirect", "valence_top_at": "zone-boundary point k = (0, 0, 0.5)", "conduction_bottom_at": "Γ", "least_direct_gap_eV": 2.15, "least_direct_gap_at": "near k = (0, 0, 0.33)", "band_gap_with_spin_orbit_eV": null}, "ground_state": {"method": "r²SCAN+rVV10", "program": "dft", "energy_above_hull_meV_per_atom": 10, "band_gap_eV": 0.99, "band_gap_with_spin_orbit_eV": 0.84, "magnetic_order": "ferromagnetic", "kind_of_order_is_decided_in_this_method": false}, "notes_on_the_results": {"notes": ["Both edges belong to the majority spin.", "HSE06 with spin–orbit coupling isn't set up here for magnets. The change that the coupling makes in r²SCAN+rVV10 would leave a gap of 1.93 eV, but what it does to this partly filled shell there needn't hold in HSE06.", "The remaining notes are on the crystal's structure and ground state.", "The crystal lies 10 meV per atom above another structure of this formula, one built by analogy with a form of ThBr₄, in space group I4_1/a.", "The magnetic order is undecided, since the lowest states are too close to rank with confidence.", "The magnetic order is in doubt, since the runs that ranked the orders may have filled the orbitals differently."]}, "run_times": {"this_property": ["HSE06 single point with band energies, 2 runs (10 atoms, 3×3×3 k-mesh, bands at 5 k-points, spin-polarised): 2.5 to 4.0 min each on 16 vCPUs.", "PBEsol+U single point, 2 runs (10 atoms, 9 k-points, spin-polarised): 9 to 11 s each on 4 vCPUs (AMD EPYC).", "PBEsol+U search for the lowest filling of the orbitals (10 atoms, 9 k-points, spin-polarised, light settings): 1.7 min on 4 vCPUs (AMD EPYC).", "Together these used 1.9 vCPU-hours."]}}